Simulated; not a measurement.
{"formula": "C6H6BrCdNO3", "space_group": "P-1", "property": "band gap under pressure", "method": {"name": "r²SCAN+rVV10, from cells of slightly less and more volume with the shape and atoms relaxed, at 0 K", "program": "dft", "known_error": "In our tests of r²SCAN on nine mostly stiff crystals without moments, the gap's dE/d ln V was on average 1.0 eV from the measured one and its dE/dP 7 meV per GPa, though a soft crystal's error per GPa can be many times that."}, "notes": ["Its molecules, chains or layers are only weakly bound to one another, so the modulus, and any slope per GPa, is rough.", "The remaining notes are on the crystal's structure and ground state.", "The gap in r²SCAN+rVV10 is typically 20 to 30% too narrow, by our tests."], "caution": "Some of these results are doubtful; see the notes after them.", "values": {"gap_slope_with_pressure_meV_per_GPa": -45.4, "gap_slope_with_log_volume_eV": 0.68, "least_direct_gap_slope_with_log_volume_eV": 0.68, "hydrostatic_bulk_modulus_GPa": 15.0}, "structure": {"cell": {"a": 6.941, "b": 7.99, "c": 8.8, "alpha": 74.05, "beta": 92.03, "gamma": 66.51}, "sites": [["N", "2i", 0.2125, 0.1603, 0.2018], ["H", "2i", 0.1431, 0.2978, 0.3734], ["H", "2i", 0.2928, 0.5952, 0.9436], ["H", "2i", 0.2815, 0.0433, 0.0181], ["H", "2i", 0.3422, 0.3168, 0.8429], ["H", "2i", 0.3486, 0.3775, 0.5287], ["H", "2i", 0.3696, 0.1705, 0.621], ["Cd", "2i", 0.1941, 0.8911, 0.3633], ["C", "2i", 0.1905, 0.306, 0.2564], ["C", "2i", 0.2028, 0.6204, 0.235], ["C", "2i", 0.2215, 0.4637, 0.168], ["C", "2i", 0.267, 0.1652, 0.0565], ["C", "2i", 0.2734, 0.4707, 0.0158], ["C", "2i", 0.2989, 0.3181, 0.9599], ["O", "2i", 0.1876, 0.7769, 0.1428], ["O", "2i", 0.2055, 0.589, 0.3859], ["O", "2i", 0.4346, 0.2587, 0.618], ["Br", "2i", 0.2427, 0.9253, 0.6582]], "relaxed_in": "r²SCAN+rVV10", "starting_structure": "a measured one from the Crystallography Open Database"}, "ground_state": {"method": "r²SCAN+rVV10", "program": "dft", "energy_above_hull_meV_per_atom": 164, "band_gap_eV": 3.68, "magnetic_order": "none"}, "notes_on_the_results": {"notes": ["With 2% less and more volume (steps of 0.02 in ln V), and the shape and atoms relaxed, the pressure changes by +0.33 and −0.27 GPa, which is a bulk modulus of 15.0 GPa. Each 1% of volume changes a by 0.36%, b by 0.08% and c by 0.58%, and the angles too.", "The r²SCAN+rVV10 gap changes by −13 meV when squeezed and by +14 meV when stretched, so dE/d ln V is 0.68 eV and dE/dP is −45.4 meV per GPa.", "The gap stays direct, so the least direct gap has nearly the same slope.", "A slope of under 1 eV in the volume is within the method's error, so even its sign is unsure."]}, "run_times": {"this_property": ["r²SCAN+rVV10 relaxation in a fixed cell, 9 runs (36 atoms, 120 k-points): from 22 s (1 step) to 83 s (8 steps) on 16 vCPUs, summing to 8.8 min.", "r²SCAN+rVV10 single point with band energies, 3 runs (36 atoms, bands at 76 k-points): from 14 s to 15 s (both of those: 24 k-points) on 16 vCPUs (AMD EPYC), summing to 44 s.", "Together these used 2.5 vCPU-hours."]}}